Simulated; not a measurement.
{"material": "amorphous SiO₂/largely crystalline HfO₂ with an oxide layer of 75% B and 25% Ba", "family": "dipole layers between amorphous silica and largely crystalline hafnia", "design": {"dopant": "B", "codopant": "Ba", "share": 25}, "added_cations_1e14_per_cm2": {"B": 5.44, "Ba": 1.81}, "method": "Learned potentials made this structure. NEP89 quenched the two films, and PET-MAD relaxed them, and then, with every mass set to 25 u, melted the middle of the stack at 5000 K, held it at 3200 K for 4.5 ps, cooled it to 1400 K in 9 ps and then to 100 K, and relaxed it. r²SCAN at 500 eV (PAW, Γ point, dipole correction) then relaxed it for up to 12 steps, towards 0.12 eV/Å. Atoms tagged 0 stayed where the potentials put them, and those tagged 2 moved as one body. The undoped stacks' and crystalline oxides' values were calculated beforehand in the DFT code, with the same PAW files. A threshold shift is the vacuum step of a blank, which is the same stack with a layer of HfO₂, less this stack's.", "check_against_measurements": "This method missed its check: for six elements, differences between mean shifts were 0.32 V off, where 0.25 was allowed and predicting no change gives 0.44. That supports a large change's direction, and not its size. The other quantities are unchecked. No measured shift was compared for B. No measured shift was compared for Ba.", "limits": "There is no silicon channel, gate metal or fixed charge, and the layer was put at the interface by hand. The potentials have no explicit long-range electrostatics. PET-MAD's energies favour large dipoles more than r²SCAN's do, so it probably exaggerates differences between layers. The slab's free faces can set its gap. The melt's height is fixed by an assumed volume for each oxide, which the added thickness mostly repeats.", "note": "This is one small glass. Its step scatters from glass to glass by 0.6 to 1.2 V, depending on the layer, so only the mean of many is a prediction. A state's shares are as the DFT code divides it among the atoms, and another division would give other shares.", "zero_of_the_shifts": "The blank only adds HfO₂ to HfO₂, which should shift nothing, yet its vacuum step lies 0.26 ± 0.05 V from that of the stack with no layer, for an unknown cause. So the zero of these shifts is unsure by about that much, and those from the blank were mostly more negative than the measured ones.", "threshold_shift_of_all_cells_V": {"mean": -0.662, "standard_error": 0.083, "cells": 128, "mean_from_the_stack_with_no_layer": -0.397}, "r2SCAN": {"vacuum_step_hafnia_less_silica_eV": 0.094, "slab_gap_eV": 4.203, "highest_filled_state_shares": {"Si": 0.0, "O": 0.95, "Hf": 0.05, "Ba": 0.0, "B": 0.0}, "lowest_empty_state_shares": {"Si": 0.25, "O": 0.72, "Hf": 0.0, "Ba": 0.02, "B": 0.0}, "threshold_shift_V": -1.056, "largest_force_left_eV_per_angstrom": 0.223, "dopants": {"B": {"effective_coordination_number": 3.27, "oxygen_bond_angstrom": 1.409, "share_of_its_oxygens_on_Si": 0.21, "share_of_its_oxygens_on_Hf": 0.68}, "Ba": {"effective_coordination_number": 5.31, "oxygen_bond_angstrom": 2.703, "share_of_its_oxygens_on_Si": 0.67, "share_of_its_oxygens_on_Hf": 0.17}}, "Si_O_Si_bridges": 44, "oxygens_on_one_Si": 8, "O_O_bonds": 0}, "structure_from_the_learned_potentials": {"cell_angstrom": [10.5, 10.5, 29.0], "elements": "Si O Si O O Si Si O Si O O O O Si O Si O O O O Si O Si O O Si Si Si O O O O Si O O Si O O O Si O O O Si O Si O O O O O O O Si Si O O O O O O O Si Si Si O Si O O Si O O Hf Hf Hf Hf Hf O O O Hf Hf O Hf Hf O O O O O O Hf O O O O O O Hf Hf O Hf O O O O O O Hf O O O Hf O Hf O Hf Hf O O O O O Hf O Hf O O O O O Hf Hf O Hf Hf O O O O O O O O Ba B O B Ba O O B O O O O B O B B O O O", "tags": "1111001010010000000001011110000101010010101000101011001100011111111100112221222221112211211212121111121211121212221211212212121212211221211121221111111111111111111", "positions_angstrom": [[6.932, 4.739, 9.13], [3.857, 2.017, 9.761], [1.229, 2.738, 12.385], [1.069, 6.63, 12.373], [0.617, 8.298, 5.8], [5.634, 7.336, 8.48], [8.076, 4.324, 11.815], [6.863, 6.361, 8.93], [1.827, 7.422, 11.183], [8.092, 10.269, 7.876], [0.619, 5.64, 5.935], [5.238, 8.024, 9.912], [3.835, 1.949, 5.309], [0.667, 4.243, 6.765], [4.625, 6.351, 7.654], [8.202, 0.136, 6.281], [4.425, 3.103, 7.551], [7.179, 9.641, 5.469], [0.771, 4.534, 8.364], [8.822, 2.155, 8.51], [4.677, 1.736, 8.389], [5.619, 4.193, 9.808], [8.435, 2.931, 7.143], [3.016, 8.962, 9.117], [7.956, 2.749, 12.231], [8.519, 9.039, 16.408], [3.054, 1.031, 10.736], [1.352, 7.004, 6.395], [7.817, 1.752, 6.158], [5.42, 7.312, 5.308], [9.778, 3.491, 6.443], [9.448, 4.941, 12.51], [3.579, 0.453, 5.952], [8.844, 0.519, 13.269], [2.006, 3.444, 6.333], [3.984, 8.857, 10.431], [9.753, 10.49, 5.801], [1.272, 7.04, 8.029], [3.242, 8.041, 11.649], [5.799, 8.831, 5.874], [4.138, 10.346, 11.052], [2.869, 7.014, 5.847], [2.612, 1.926, 11.995], [7.788, 0.97, 8.924], [6.238, 1.427, 8.713], [0.658, 9.84, 6.297], [8.152, 4.492, 10.229], [2.009, 0.063, 5.742], [10.335, 5.996, 10.223], [0.725, 9.852, 7.906], [8.243, 0.734, 10.53], [7.688, 4.849, 14.798], [3.978, 0.544, 7.53], [3.627, 3.347, 6.155], [0.252, 5.385, 11.684], [0.892, 8.534, 10.42], [5.976, 8.555, 7.467], [4.214, 4.76, 5.556], [7.401, 4.099, 7.666], [1.226, 4.103, 11.429], [0.482, 1.638, 17.28], [1.704, 0.478, 10.042], [9.727, 0.499, 14.697], [1.039, 5.903, 9.14], [8.874, 1.423, 11.908], [6.865, 5.112, 12.548], [1.503, 9.56, 9.284], [9.626, 9.476, 15.295], [4.566, 9.791, 5.391], [4.319, 6.324, 6.051], [10.426, 1.931, 11.842], [2.323, 6.218, 10.129], [6.756, 4.346, 22.16], [9.343, 2.592, 23.259], [4.093, 9.595, 23.252], [10.476, 5.976, 19.599], [9.345, 9.592, 23.256], [8.196, 0.846, 23.684], [5.347, 6.093, 21.676], [2.625, 6.094, 21.871], [1.509, 4.346, 22.163], [2.34, 8.008, 17.907], [0.909, 9.528, 18.165], [7.829, 4.149, 18.509], [9.342, 6.091, 23.258], [5.387, 4.348, 23.635], [3.356, 1.396, 15.462], [1.342, 4.314, 19.864], [0.136, 7.847, 23.625], [8.995, 2.624, 17.9], [6.409, 0.857, 20.066], [1.509, 7.846, 22.155], [1.238, 6.212, 18.074], [8.195, 4.346, 23.687], [8.682, 9.644, 17.866], [0.136, 4.341, 23.633], [2.6, 2.757, 17.654], [3.8, 6.56, 18.5], [1.703, 2.638, 15.662], [10.312, 2.343, 19.584], [3.342, 9.262, 19.179], [6.758, 7.84, 22.157], [7.035, 6.1, 18.16], [2.622, 2.597, 21.875], [4.186, 4.272, 19.497], [9.274, 4.202, 19.912], [8.513, 7.377, 16.569], [0.098, 2.588, 21.677], [5.292, 2.537, 19.519], [7.877, 6.091, 21.865], [6.156, 7.907, 20.037], [5.343, 2.603, 21.676], [6.759, 0.845, 22.157], [2.622, 9.596, 21.864], [9.92, 9.345, 19.436], [5.385, 0.847, 23.624], [2.305, 0.677, 18.242], [5.258, 9.721, 19.468], [8.196, 7.838, 23.684], [0.955, 7.778, 20.049], [7.872, 2.597, 21.87], [2.946, 7.849, 23.682], [9.204, 5.446, 17.604], [4.093, 2.597, 23.261], [8.994, 7.343, 19.029], [1.507, 0.845, 22.157], [5.682, 9.272, 17.574], [2.946, 0.844, 23.683], [6.582, 4.345, 20.087], [0.095, 9.596, 21.671], [5.387, 7.846, 23.628], [9.472, 5.293, 15.599], [2.641, 4.671, 18.287], [2.945, 4.348, 23.692], [4.094, 6.096, 23.261], [5.44, 6.104, 19.529], [5.345, 9.591, 21.668], [10.199, 3.479, 15.971], [8.922, 1.446, 15.799], [4.227, 1.049, 18.788], [0.102, 6.09, 21.678], [6.293, 3.0, 17.858], [0.136, 0.84, 23.631], [7.869, 9.592, 21.875], [4.222, 4.484, 11.73], [8.356, 6.734, 17.874], [0.698, 1.101, 14.584], [3.671, 0.118, 15.826], [6.241, 2.088, 15.417], [5.457, 4.176, 14.175], [0.651, 6.076, 15.083], [9.719, 2.214, 16.744], [1.562, 3.407, 13.794], [9.381, 0.714, 19.925], [4.945, 10.176, 15.458], [2.357, 4.764, 16.129], [6.621, 4.745, 13.914], [7.105, 9.465, 15.689], [5.88, 9.554, 16.287], [1.879, 6.038, 15.737], [2.516, 7.19, 16.052], [2.883, 9.89, 16.652], [1.488, 1.154, 19.982]]}, "structure_after_r2SCAN": {"cell_angstrom": [10.5, 10.5, 29.0], "elements": "Si O Si O O Si Si O Si O O O O Si O Si O O O O Si O Si O O Si Si Si O O O O Si O O Si O O O Si O O O Si O Si O O O O O O O Si Si O O O O O O O Si Si Si O Si O O Si O O Hf Hf Hf Hf Hf O O O Hf Hf O Hf Hf O O O O O O Hf O O O O O O Hf Hf O Hf O O O O O O Hf O O O Hf O Hf O Hf Hf O O O O O Hf O Hf O O O O O Hf Hf O Hf Hf O O O O O O O O Ba B O B Ba O O B O O O O B O B B O O O", "tags": "1111001010010000000001011110000101010010101000101011001100011111111100112221222221112211211212121111121211121212221211212212121212211221211121221111111111111111111", "positions_angstrom": [[6.836, 4.727, 9.091], [3.836, 1.96, 9.77], [0.919, 2.558, 12.335], [0.865, 6.566, 12.358], [0.617, 8.298, 5.8], [5.634, 7.336, 8.48], [7.826, 4.205, 11.808], [6.863, 6.361, 8.93], [1.702, 7.364, 11.226], [8.092, 10.269, 7.876], [0.619, 5.64, 5.935], [5.179, 8.011, 9.91], [3.835, 1.949, 5.309], [0.667, 4.243, 6.765], [4.625, 6.351, 7.654], [8.202, 0.136, 6.281], [4.425, 3.103, 7.551], [7.179, 9.641, 5.469], [0.771, 4.534, 8.364], [8.822, 2.155, 8.51], [4.677, 1.736, 8.389], [5.455, 4.244, 9.658], [8.435, 2.931, 7.143], [2.965, 8.93, 9.134], [7.897, 2.638, 12.21], [7.17, 8.588, 16.334], [2.966, 1.007, 10.732], [1.352, 7.004, 6.395], [7.817, 1.752, 6.158], [5.42, 7.312, 5.308], [9.778, 3.491, 6.443], [9.082, 5.04, 12.433], [3.579, 0.453, 5.952], [8.273, 0.227, 13.132], [2.006, 3.444, 6.333], [3.907, 8.806, 10.465], [9.753, 10.49, 5.801], [1.272, 7.04, 8.029], [3.141, 7.961, 11.652], [5.799, 8.831, 5.874], [4.011, 10.3, 11.112], [2.869, 7.014, 5.847], [2.419, 1.951, 11.926], [7.788, 0.97, 8.924], [6.238, 1.427, 8.713], [0.658, 9.84, 6.297], [7.963, 4.372, 10.225], [2.009, 0.063, 5.742], [10.185, 5.973, 10.168], [0.725, 9.852, 7.906], [8.11, 0.617, 10.483], [6.987, 4.476, 14.805], [3.978, 0.544, 7.53], [3.627, 3.347, 6.155], [-0.049, 5.368, 11.683], [0.819, 8.493, 10.416], [5.976, 8.555, 7.467], [4.214, 4.76, 5.556], [7.401, 4.099, 7.666], [0.839, 3.999, 11.521], [-1.06, 1.165, 17.548], [1.639, 0.453, 10.014], [8.671, 0.107, 14.739], [0.936, 5.913, 9.14], [8.644, 1.225, 11.914], [6.474, 4.769, 12.499], [1.453, 9.519, 9.295], [8.28, 9.085, 15.229], [4.566, 9.791, 5.391], [4.319, 6.324, 6.051], [10.243, 1.558, 11.847], [2.187, 6.151, 10.173], [5.107, 3.845, 22.139], [7.695, 2.092, 23.238], [2.444, 9.094, 23.231], [8.906, 5.494, 19.557], [7.697, 9.092, 23.235], [6.548, 0.346, 23.663], [3.698, 5.593, 21.655], [0.976, 5.594, 21.85], [-0.139, 3.845, 22.142], [0.876, 7.544, 17.854], [-0.598, 8.991, 18.092], [6.257, 3.709, 18.468], [7.694, 5.591, 23.237], [3.738, 3.848, 23.614], [2.239, 0.988, 15.643], [-0.248, 3.903, 19.842], [-1.512, 7.347, 23.604], [7.433, 2.26, 17.718], [4.833, 0.387, 20.041], [-0.139, 7.346, 22.134], [-0.377, 5.73, 17.862], [6.546, 3.845, 23.666], [7.285, 9.245, 17.763], [-1.513, 3.84, 23.612], [1.137, 2.296, 17.711], [2.204, 6.06, 18.566], [0.609, 2.257, 15.698], [8.646, 1.801, 19.541], [1.817, 8.731, 19.151], [5.11, 7.34, 22.136], [5.508, 5.682, 18.101], [0.974, 2.097, 21.854], [2.61, 3.797, 19.552], [7.664, 3.672, 19.893], [7.226, 6.928, 16.568], [-1.551, 2.087, 21.656], [3.708, 2.057, 19.499], [6.228, 5.591, 21.844], [4.573, 7.413, 20.024], [3.695, 2.103, 21.654], [5.111, 0.345, 22.136], [0.974, 9.096, 21.842], [8.406, 8.872, 19.399], [3.737, 0.346, 23.603], [0.712, 0.176, 18.285], [3.714, 9.249, 19.468], [6.548, 7.338, 23.663], [-0.607, 7.255, 20.005], [6.223, 2.097, 21.849], [1.297, 7.349, 23.661], [7.697, 5.023, 17.749], [2.444, 2.096, 23.24], [7.416, 6.955, 19.061], [-0.142, 0.345, 22.136], [4.307, 8.844, 17.59], [1.297, 0.343, 23.662], [5.005, 3.876, 20.048], [-1.554, 9.096, 21.65], [3.738, 7.345, 23.607], [8.525, 5.005, 15.876], [1.114, 4.211, 18.334], [1.297, 3.848, 23.671], [2.446, 5.596, 23.24], [3.885, 5.621, 19.527], [3.697, 9.091, 21.647], [9.142, 3.09, 16.144], [7.756, 1.125, 15.651], [2.609, 0.547, 18.902], [-1.547, 5.59, 21.657], [4.707, 2.54, 17.831], [-1.512, 0.34, 23.61], [6.22, 9.092, 21.854], [3.968, 4.367, 11.525], [6.849, 6.303, 17.899], [-0.335, 0.637, 14.911], [2.353, -0.346, 15.915], [5.0, 1.542, 15.467], [4.973, 3.568, 13.865], [-0.359, 5.558, 14.971], [8.412, 1.855, 16.757], [0.973, 2.932, 13.858], [7.693, 0.213, 19.881], [3.542, 9.585, 15.447], [1.287, 4.35, 16.185], [6.106, 4.243, 13.788], [5.721, 8.926, 15.646], [4.498, 9.031, 16.281], [0.823, 5.59, 15.704], [1.37, 6.773, 16.047], [1.458, 9.48, 16.673], [-0.179, 0.563, 20.004]]}, "run_times": ["melt and quench of 2 cells with the learned potential PET-MAD, 64 runs (163 atoms): 2,264 to 5,945 s each on 4 vCPUs (AMD EPYC, Intel Xeon).", "r²SCAN relaxation, 128 runs (163 atoms): 100 to 1,123 s each on 16 vCPUs (AMD EPYC, Intel Xeon).", "HSE06 single point, 4 runs (163 atoms): 363 to 443 s each on 16 vCPUs (AMD EPYC)."]}